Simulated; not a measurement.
{"formula": "C12H21NO4", "space_group": "P1", "property": "effective masses", "method": {"name": "r²SCAN+rVV10 without spin–orbit coupling or phonons, as the bare bands' conductivity masses, averaged over each edge's carriers at 300 K", "program": "The DFT code and BoltzTraP2 26.3.1"}, "notes": ["A carrier's mass is the harmonic mean over directions.", "The distance to the next band is the least at one k-point, among the states within 0.1 eV of the edge.", "A density-of-states mass gives the effective density of states at 300 K, and can lie under the conductivity mass where a band isn't parabolic.", "Values are capped at 50 mₑ. A heavier mass is only rough, and the interpolation's noise can make it far too light.", "Coordinates of k are in the reciprocal axes of the conventional cell.", "The remaining notes are on the crystal's structure and ground state.", "In a crystal of molecules, the gap in r²SCAN+rVV10 was typically 35 to 45% narrower than by G₀W₀ in our tests."], "structure": {"cell": {"a": 5.985, "b": 10.873, "c": 11.296, "alpha": 118.14, "beta": 99.38, "gamma": 93.7}, "sites": [["C", "1a", 0, 0, 0], ["C", "1a", -0.0145, 0.4542, 0.4638], ["C", "1a", -0.0092, 0.6277, 0.707], ["C", "1a", 0.0666, 0.5826, 0.0057], ["C", "1a", 0.1324, 0.5372, 0.6086], ["C", "1a", 0.1829, 0.2956, 0.0609], ["C", "1a", 0.2435, 0.9075, 0.2078], ["C", "1a", 0.2477, 0.7763, 0.468], ["C", "1a", 0.2489, 0.4398, 0.651], ["C", "1a", 0.315, 0.1984, 0.0961], ["C", "1a", 0.33, 0.1222, 0.6777], ["C", "1a", 0.4527, 0.1149, 0.9914], ["C", "1a", 0.4709, 0.2802, 0.2384], ["C", "1a", 0.4544, 0.7333, 0.7069], ["C", "1a", 0.5008, 0.8257, 0.5487], ["C", "1a", 0.539, 0.6946, 0.4191], ["C", "1a", 0.5801, 0.1037, 0.6763], ["C", "1a", 0.6127, 0.9626, 0.5595], ["C", "1a", 0.6873, 0.5143, 0.0432], ["C", "1a", 0.7104, 0.2211, 0.6637], ["C", "1a", 0.8289, 0.6212, 0.022], ["C", "1a", 0.8362, 0.7685, 0.144], ["C", "1a", 0.9838, 0.8909, 0.1482], ["C", "1a", 0.999, 0.0268, 0.2858], ["H", "1a", 0.0526, 0.4764, 0.9188], ["H", "1a", 0.0752, 0.3454, 0.1344], ["H", "1a", 0.0765, 0.2396, 0.957], ["H", "1a", 0.0804, 0.384, 0.3917], ["H", "1a", 0.0934, 0.6919, 0.811], ["H", "1a", 0.157, 0.5834, 0.0983], ["H", "1a", 0.171, 0.6548, -0.0134], ["H", "1a", 0.1177, 0.3583, 0.6397], ["H", "1a", 0.3058, 0.3793, 0.0691], ["H", "1a", 0.2948, 0.8241, 0.2286], ["H", "1a", 0.2337, 0.0408, 0.6886], ["H", "1a", 0.2442, 0.1181, 0.5826], ["H", "1a", 0.361, 0.9383, 0.159], ["H", "1a", 0.3468, 0.4968, 0.757], ["H", "1a", 0.3451, 0.0522, 0.8885], ["H", "1a", 0.3755, 0.3402, 0.3159], ["H", "1a", 0.3207, 0.225, 0.7637], ["H", "1a", 0.3628, 0.3866, 0.5829], ["H", "1a", 0.5393, 0.0448, 0.0208], ["H", "1a", 0.5152, 0.5397, 0.0523], ["H", "1a", 0.6019, 0.3543, 0.2376], ["H", "1a", 0.5841, 0.1879, -0.0106], ["H", "1a", 0.5569, 0.2094, 0.2668], ["H", "1a", 0.5705, 0.6044, 0.4331], ["H", "1a", 0.5518, 0.9594, 0.4611], ["H", "1a", 0.6704, 0.407, 0.9578], ["H", "1a", 0.6536, 0.7145, 0.3626], ["H", "1a", 0.6866, 0.9007, 0.7542], ["H", "1a", 0.661, 0.7922, 0.1444], ["H", "1a", 0.6614, 0.1107, 0.7741], ["H", "1a", 0.6455, 0.2122, 0.5632], ["H", "1a", 0.7698, 0.5149, 0.1376], ["H", "1a", 0.6914, 0.3255, 0.7429], ["H", "1a", 0.7403, 0.6184, 0.9276], ["H", "1a", 0.7965, 0.9581, 0.569], ["H", "1a", 0.7713, 0.8309, 0.952], ["H", "1a", 0.8995, 0.7675, 0.2402], ["H", "1a", 0.8398, 0.3884, 0.4633], ["H", "1a", 0.8509, 0.5592, 0.7086], ["H", "1a", 0.893, 0.214, 0.6733], ["H", "1a", 0.9173, 0.6976, 0.6724], ["H", "1a", 0.9239, 0.5265, 0.4288], ["O", "1a", 0.0615, 0.805, 0.4833], ["O", "1a", 0.1559, 0.098, 0.1094], ["O", "1a", 0.2234, 0.0306, 0.3368], ["O", "1a", 0.306, 0.6313, 0.5959], ["O", "1a", 0.2971, 0.6738, 0.3509], ["O", "1a", 0.5004, 0.7398, 0.82], ["O", "1a", 0.8732, 0.1052, 0.3417], ["O", "1a", 0.9404, 0.0006, 0.8912], ["N", "1a", 0.5512, 0.83, 0.6791], ["N", "1a", 0.9129, 0.8977, 0.0241]], "relaxed_in": "r²SCAN+rVV10", "starting_structure": "a measured one from the Crystallography Open Database"}, "values": {"electron_mass_mₑ": 43, "electron_masses_by_direction_mₑ": {"along a": 15, "at 13° from [011]": "over 50", "at 5° from [01−1]": "over 50"}, "electron_density_of_states_mass_mₑ": 13, "effective_density_of_conduction_states_at_300_K_per_cm3": 1.2e+21, "conduction_bottom_at": "zone-boundary point k = (0.5, −0.5, 0)", "distance_to_the_next_conduction_band_eV": 0.14, "hole_mass_mₑ": 26, "hole_masses_by_direction_mₑ": {"at 17° from the normal to the bc plane": 13, "at 15° from c": 28, "at 3° from the normal to the ac plane": "over 50"}, "hole_density_of_states_mass_mₑ": 10, "effective_density_of_valence_states_at_300_K_per_cm3": 8.5e+20, "valence_top_at": "zone-boundary point k = (0, 0.5, 0)", "distance_to_the_next_valence_band_eV": 0.06}, "ground_state": {"method": "r²SCAN+rVV10", "program": "dft", "energy_above_hull_meV_per_atom": 133, "magnetic_order": "none"}, "notes_on_the_results": {"notes": ["Electrons, whose edge lies at the zone-boundary point k = (0.5, −0.5, 0): 15.3 mₑ along a, 320 at 13° from [011] and 1400 at 5° from [01−1], with a harmonic mean of 43.3. Their density-of-states mass, with all bands and valleys, is 13.3 mₑ. At the edge's own wavevector, the next band lies 0.18 eV higher. Among the states within 0.1 eV of the edge, that vertical distance falls to about 0.14 eV.", "Holes, whose edge lies at the zone-boundary point k = (0, 0.5, 0): 13.3 mₑ at 17° from the normal to the bc plane, 28.0 at 15° from c and 370 at 3° from the normal to the ac plane, with a harmonic mean of 26.4. Their density-of-states mass, with all bands and valleys, is 10.5 mₑ. At the edge's own wavevector, the next band lies 0.16 eV lower. Among the states within 0.1 eV of the edge, that vertical distance falls to about 0.06 eV.", "The remaining notes are on the crystal's structure and ground state.", "Its volume ends 10% smaller than in the measured structure from which it began. The calculation leaves out thermal and zero-point expansion."], "on_the_method": {"known_error": "We have no test on crystals of molecules or on bands as narrow as its electrons' and holes', whose masses depend strongly on the functional, and whose real carriers often hop as small polarons."}}, "run_times": {"this_property": ["r²SCAN+rVV10 single point with band energies, 4 runs (76 atoms, 16 k-points): from 31 s (bands at 52 k-points) to 6.1 min (bands at 320 k-points) on 16 vCPUs, summing to 13 min.", "BoltzTraP2, band interpolation and Boltzmann transport (76 atoms, 5 bands, 59 irreducible k-points): 3 s on 4 vCPUs (AMD EPYC).", "Together these used 3.4 vCPU-hours."]}}